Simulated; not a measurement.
{"title": "On Fe(110) with an adatom, one Fe atom takes 1 CH₃COO", "sort": "ligands on a metal's adatom", "process": "A model of a step in thermal atomic layer etching. Materials and reagents are varied systematically, so this pair needn't be a known or workable etch.", "surface": "Fe(110) with an adatom. The reacting atom is the added Fe. It starts with 4 Fe as neighbours.", "notation": "Each energy is that of its equation's right side less the left, so it's negative where energy is released. What isn't in square brackets is a gas.", "series": [{"series": "On metals with an adatom, a metal atom takes 1 CH₃COO", "what_changes": "the surface", "here": "Fe(110) with an adatom"}, {"series": "On Fe(110) with an adatom, one Fe atom takes 1 of an anionic ligand", "what_changes": "the ligand", "here": "CH₃COO"}, {"series": "On Fe(110) with an adatom, one Fe atom takes one CH₃COO after another", "what_changes": "their number", "here": 1}], "method": {"slab": "The slab was cut from the crystal at r²SCAN+rVV10's lattice, with 3 atomic layers, of which the lowest is held at the bulk's places. One further atom sits where the crystal would go on. For this record DFT relaxed all but the 25 held atoms of the slab's 76 (Fe₇₆), in a periodic cell of 14.27 by 12.36 Å at 55° (1.44 nm²) that is 25 Å high.", "dft": "Plane-wave PAW DFT in our DFT code, with a cutoff of 570 eV (around which the plane waves fade out), a 3×3 mesh of k-points centred on Γ, Gaussian smearing of 0.1 eV and a dipole correction. Each gas is one molecule in a box, at the same cutoff. Structures were converged on r²SCAN+rVV10's own forces, to 0.03 eV/Å unless a doubt says otherwise, by our optimiser, in which a learned potential only chooses the next point. Each energy is then a single point with a search for lower electronic states, magnetic ones included. That search keeps the metal's magnetic order.", "search": "Each changed surface was searched with the potential PET-MAD-S 1.6, learned from r²SCAN without spin, with D3(BJ) added, in 192 relaxations from random starts, short hot dynamics and ligands placed anew. The lowest forms were then annealed and ranked again by a second learned potential, for further starts. Only forms in which every ligand is whole and bonded to the reacting atom, and no other metal atom has moved by over 1.6 Å, were counted. Each ligand also had to be no more than 0.3 Å further from the adatom than from the terrace. Molecules' shapes and spins were searched with the learned potential OrbMol-v2. DFT relaxed the lowest one or few of each, and its own lowest is given. A lower form may exist.", "crystal": "The bulk crystal is Fe in the space group Im-3m, relaxed in r²SCAN+rVV10, with a 23×23×23 mesh of k-points."}, "known_errors": ["This sort of step hasn't been checked against measurements on surfaces.", "A search with twice the effort and another seed led DFT to a form of one of the changed surfaces over 0.1 eV lower in 11 of 46 repeated cases (by up to 1.33 eV). Those repeats were made without any deeper search. On halides, slabs with 1.5 to 2.1 times the atoms changed 12 cases' energies by 0.076 eV on average (2.1% of their mean size), and by at most 0.22. VASP, on the same structures and where it found the same total moments, changed 26 cases' energies by 0.035 eV on average (1.3% of their mean size), and by at most 0.18. A finer k-mesh changed 24 cases' energies by 0.007 eV on average (0.2% of their mean size), and by at most 0.08.", "Molecules and crystals passed our check of the changes between like cases, against measured or tabulated enthalpies, which include the vibrations that these energies lack. r²SCAN+rVV10's mean errors, with their shares of the enthalpies' mean size, were 0.17 eV (5%) for 19 sublimations of halides, 0.10 eV (9%) for 13 gaseous dimers and adducts, 0.31 eV (33%) for 9 gas reactions that each exchange two to four F for Cl (half of it from InF₃ alone) and 0.33 eV (35%) for 4 reactions that form gaseous acetylacetonates. In the first two groups its values mostly lie above the enthalpies. On r²SCAN+rVV10's structures the four shares were 4, 8, 50 and 52% in HSE06-D3(BJ); 11, 10, 39 and 46% in rev-vdW-DF2; 43, 42, 41 and 53% in RPBE; 4, 5, 35 and 24% in ωB97M-V.", "Energies are electronic ones, extrapolated to no smearing, with no zero-point, thermal or entropy terms and no spin–orbit coupling. They hold for this slab and coverage, and the slab's size wasn't varied for this case.", "These are differences between minima. No barrier was calculated, nor any decomposition of the ligands, and each gas is the one written molecule, though some would condense or form larger ones."], "values": [{"quantity": "energy to take up the last ligand from its acid", "definition": "[the starting surface] + CH₃COOH → [the surface with 1 CH₃COO on its Fe atom] + 0.5 H₂", "eV": {"r²SCAN+rVV10": -2.13, "rev-vdW-DF2": -1.7, "RPBE": -0.92}}, {"quantity": "energy for the atom to leave with its ligands", "definition": "[the surface with 1 CH₃COO on its Fe atom] → [the surface without its Fe atom] + Fe(CH₃COO)", "eV": {"r²SCAN+rVV10": 4.88, "rev-vdW-DF2": 4.67, "RPBE": 3.52}, "agreement": "The 2 methods with dispersion agree on the sign, and span 0.21 eV, or 4% of r²SCAN+rVV10's value. RPBE, without dispersion, has the same sign as r²SCAN+rVV10."}, {"quantity": "energy of the whole removal from this site", "definition": "[the starting surface] + CH₃COOH → [the surface without its Fe atom] + Fe(CH₃COO) + 0.5 H₂", "eV": {"r²SCAN+rVV10": 2.75, "rev-vdW-DF2": 2.98, "RPBE": 2.6}, "agreement": "The 2 methods with dispersion agree on the sign, and span 0.23 eV, or 8% of r²SCAN+rVV10's value. RPBE, without dispersion, has the same sign as r²SCAN+rVV10."}, {"quantity": "energy of the whole removal from the bulk crystal", "definition": "[one Fe atom's share of the bulk crystal] + CH₃COOH → Fe(CH₃COO) + 0.5 H₂", "eV": {"r²SCAN+rVV10": 3.33, "rev-vdW-DF2": 3.82, "RPBE": 3.28}, "agreement": "The 2 methods with dispersion agree on the sign, and span 0.49 eV, or 15% of r²SCAN+rVV10's value. RPBE, without dispersion, has the same sign as r²SCAN+rVV10."}], "notes": ["In the search for the surface with 1 CH₃COO on its Fe atom, the learned potential met a form 0.36 eV below its own lowest, in which a ligand broke up or bonded to another atom than a metal's, and which DFT didn't calculate. That form was passed over, so the state may be metastable."], "states": {"about": "All of these are r²SCAN+rVV10's, unless a key names another method. An atom's number is its place in the cell, and a bonded neighbour is any atom within about 1.3 times the sum of the covalent radii. Atoms' moments are Hirshfeld's. Where a molecule has no bound empty level, its LUMO is a state of its box. A d band's centre is taken from 10 eV below the Fermi level to 5 eV above. The dipole is the whole cell's, and is positive where its positive end is on top. Numbers differ from state to state. Positions are those of the reacting atom, its ligands and their bonded neighbours, or of the atoms around a vacancy, with the vacuum along +z.", "each": [{"state": "the starting surface", "formula": "Fe₇₆", "bonded_neighbours_Å": {"Fe76": "Fe63 2.33, Fe64 2.33, Fe59 2.61, Fe68 2.61"}, "bonds_that_tie_it_to_the_surface_Å": {"Fe76": [2.33, 2.33, 2.61, 2.61]}, "bader_charges_e": {"Fe76": 0.1}, "moments_muB": {"cell": 213.09, "Fe76": 3.38}, "work_function_eV": 4.7, "d_band_centres_from_the_fermi_level_eV": {"Fe76": -1.51}, "cell's_moment_by_method_muB": {"r²SCAN+rVV10": 213.1, "rev-vdW-DF2": 197.6, "RPBE": 199.4}, "dipole_e_Å": 0.22, "positions_Å": "Fe59 9.99 2.06 10.01; Fe63 8.53 4.04 9.91; Fe64 11.45 4.04 9.91; Fe68 9.99 6.02 10.01; Fe76 9.99 4.03 11.72"}, {"state": "the surface with 1 CH₃COO on its Fe atom", "formula": "Fe₇₆C₂H₃O₂", "other_starts_relaxed_by_dft_lie_higher_by_eV": [0.0, 0.26, 0.26], "bonded_neighbours_Å": {"Fe76": "O77 1.97, Fe63 2.36, Fe64 2.38, Fe68 2.63, Fe59 2.67"}, "bonds_that_tie_it_to_the_surface_Å": {"Fe76": [2.36, 2.38, 2.63, 2.67]}, "ligands'_bonds_to_metal_atoms_Å": ["CH₃COO: O77–Fe76 1.97, O80–Fe54 2.09, O80–Fe59 2.07"], "rise_from_its_starting_place_Å": 0.06, "bader_charges_e": {"Fe76": 0.43, "O77": -1.26, "O80": -1.3, "sum over the ligands": -0.74}, "moments_muB": {"cell": 213.05, "Fe76": 3.25, "O77": 0.06, "O80": 0.1}, "work_function_eV": 4.33, "d_band_centres_from_the_fermi_level_eV": {"Fe76": -1.48}, "cell's_moment_by_method_muB": {"r²SCAN+rVV10": 213.1, "rev-vdW-DF2": 197.6, "RPBE": 199.4}, "dipole_e_Å": 0.52, "positions_Å": "Fe54 8.49 0.01 10.11; Fe59 10.03 2.07 10.01; Fe63 8.54 4.06 9.89; Fe64 11.45 4.05 9.92; Fe68 9.99 6.03 10.02; Fe76 9.96 4.07 11.78; O77 9.67 2.60 13.07; C78 9.44 1.40 12.83; C79 8.94 0.49 13.91; O80 9.59 0.89 11.65; H81 7.89 0.27 13.71; H82 9.47 -0.46 13.87; H83 9.04 0.95 14.88"}, {"state": "CH₃COOH", "formula": "C₂H₄O₂", "bonded_neighbours_Å": {"H1": "O2 0.97"}, "bader_charges_e": {"H1": 0.59, "O5": -1.23}}, {"state": "H₂", "formula": "H₂", "bonded_neighbours_Å": {"H1": "H2 0.74"}, "bader_charges_e": {"H1": 0.0, "H2": 0.0}}, {"state": "the surface without its Fe atom", "formula": "Fe₇₅", "other_starts_relaxed_by_dft_lie_higher_by_eV": [0.0, 0.0, 0.0], "moments_muB": {"cell": 209.74}, "work_function_eV": 4.97, "dipole_e_Å": 0.0}, {"state": "Fe(CH₃COO)", "formula": "FeC₂H₃O₂", "other_starts_relaxed_by_dft_lie_higher_by_eV": [0.0], "bonded_neighbours_Å": {"Fe1": "O5 2.04, O2 2.04, C3 2.37"}, "bader_charges_e": {"Fe1": 0.67, "O2": -1.24, "O5": -1.24}, "moments_muB": {"molecule": 5.0, "Fe1": 4.7, "O2": 0.13, "O5": 0.13}, "homo_lumo_gap_eV": {"r²SCAN+rVV10": 0.81}, "positions_Å": "Fe1 7.19 9.30 6.13; O2 6.79 8.58 8.00; C3 7.98 8.15 8.05; C4 8.49 7.45 9.26; O5 8.74 8.35 7.05; H6 9.01 8.18 9.88; H7 7.67 7.03 9.84; H8 9.21 6.68 8.98"}]}, "run_times": ["r²SCAN+rVV10 relaxation in our DFT code, with the learned potential PET-OMat choosing the steps, 5 runs (75 to 76 atoms): 467 to 2,136 s each on 32 vCPUs (AMD EPYC, Intel Xeon).", "r²SCAN+rVV10 single point in our DFT code, with a search for lower electronic states, 9 runs (75 to 83 atoms): 394 to 1,769 s each on 32 vCPUs (AMD EPYC, Intel Xeon).", "rev-vdW-DF2 single point in our DFT code, with a search for lower electronic states, 3 runs (75 to 83 atoms): 352 to 463 s each on 32 vCPUs (AMD EPYC 9755, Intel Xeon).", "RPBE single point in our DFT code, with a search for lower electronic states, 3 runs (75 to 83 atoms): 270 to 343 s each on 32 vCPUs (AMD EPYC, AMD EPYC 9755, Intel Xeon).", "search for low forms with the learned potential PET-MAD and D3(BJ), 2 runs (75 to 83 atoms): 2,132 to 2,227 s each on 16 vCPUs (AMD EPYC).", "r²SCAN+rVV10 relaxation in our DFT code, with the learned potential PET-MAD choosing the steps, 4 runs (83 atoms): 1,474 to 4,106 s each on 32 vCPUs (AMD EPYC, Intel Xeon).", "anneals by molecular dynamics, and relaxations with a learned potential, and not DFT, 2 runs (75 to 83 atoms): 36 to 39 s each on one shared H100.", "search for a molecule's low forms with the learned potential OrbMol-v2, 3 runs (2 to 8 atoms): 14 to 47 s each on 8 vCPUs (AMD EPYC, Intel Xeon).", "r²SCAN+rVV10 relaxation of a molecule in our DFT code, with the learned potential OrbMol-v2 choosing the steps, 4 runs (2 to 8 atoms): 10 to 411 s each on 16 vCPUs (AMD EPYC, Intel Xeon).", "r²SCAN+rVV10 single point of a molecule in our DFT code, with a search for lower electronic states, 4 runs (2 to 8 atoms): 37 to 1,176 s each on 8 vCPUs (AMD EPYC, Intel Xeon).", "rev-vdW-DF2 single point of a molecule in our DFT code, with a search for lower electronic states, 3 runs (2 to 8 atoms): 16 to 446 s each on 8 vCPUs (AMD EPYC, Intel Xeon).", "RPBE single point of a molecule in our DFT code, with a search for lower electronic states, 3 runs (2 to 8 atoms): 8 to 389 s each on 8 vCPUs (AMD EPYC, Intel Xeon).", "r²SCAN+rVV10 single point of the bulk crystal in our DFT code, with a search for lower electronic states (1 atoms): 4 s on 16 vCPUs (AMD EPYC).", "rev-vdW-DF2 single point of the bulk crystal in our DFT code, with a search for lower electronic states (1 atoms): 6 s on 16 vCPUs (AMD EPYC).", "RPBE single point of the bulk crystal in our DFT code, with a search for lower electronic states (1 atoms): 4 s on 16 vCPUs (AMD EPYC)."]}